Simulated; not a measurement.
{"formula": "CsK2PuF6", "space_group": "R3", "property": "band gap", "method": {"name": "HSE06, without phonons or spin–orbit coupling", "program": "dft", "known_error": "We have no test on such magnets, and in our tests on four magnetic dioxides of actinides HSE06 missed the measured gap by 0.3 eV on average."}, "notes": ["Spin–orbit coupling, which is left out, splits a partly filled f shell, and may change this gap markedly.", "Coordinates of k are in the reciprocal axes of the conventional cell.", "The remaining notes are on the crystal's structure and ground state.", "A partly filled 5f shell has several states in r²SCAN, and a calculation can end in one that is up to 0.1 eV per atom above the lowest, with another gap and another ranking of the magnetic orders.", "r²SCAN puts the filled 5f levels of plutonium too high and the empty ones too low, so the real gap may be much wider than r²SCAN's, as it was by 1.5 to 2 eV in our tests of three dioxides.", "r²SCAN can choose the wrong magnetic order, or give one to a crystal that really has none."], "caution": "The crystal's structure or ground state is in some doubt; see the notes after the results.", "values": {"band_gap_eV": 3.52, "gap_type": "direct", "valence_top_at": "Γ", "conduction_bottom_at": "Γ", "least_direct_gap_eV": 3.52, "band_gap_with_spin_orbit_eV": null}, "structure": {"cell": {"a": 6.685, "c": 17.238}, "sites": [["Cs", "3a", 0, 0, 0], ["K", "3a", 0, 0, 0.2179], ["K", "3a", 0, 0, 0.7306], ["Pu", "3a", 0, 0, 0.5183], ["F", "9b", 0.0365, 0.3482, 0.1257], ["F", "9b", 0.0994, 0.7036, 0.274]], "relaxed_in": "r²SCAN", "starting_structure": "a calculated one from the Alexandria database"}, "ground_state": {"method": "r²SCAN", "program": "dft", "energy_above_hull_meV_per_atom": 47, "band_gap_eV": 1.32, "band_gap_with_spin_orbit_eV": 1.1, "magnetic_order": "ferromagnetic", "kind_of_order_is_decided_in_this_method": false}, "notes_on_the_results": {"notes": ["Both edges belong to the majority spin.", "The valence bands are as high at the zone-boundary point k = (0.5, 0, 0.5), to within 0.01 eV.", "HSE06 with spin–orbit coupling isn't set up here for magnets. The change that the coupling makes in r²SCAN would leave a gap of 3.31 eV, but what it does to this partly filled shell there needn't hold in HSE06.", "The remaining notes are on the crystal's structure and ground state.", "The ground state's moments on plutonium are the spins alone, without the orbital moments that spin–orbit coupling brings. The real moments on plutonium, and their order, may be quite different, or they may vanish.", "The magnetic order is undecided, since the lowest states are too close to rank with confidence.", "A distortion to a lower symmetry strains the crystal by up to 0.7% and shifts atoms by up to 0.07 Å, which is averaged out in the structure that is given."]}, "run_times": {"this_property": ["HSE06 single point with band energies, 2 runs (10 atoms, 3×3×3 k-mesh, bands at 7 k-points, spin-polarised): 3.9 min each on 16 vCPUs (Intel Xeon).", "PBEsol+U single point, 2 runs (10 atoms, 3×3×3 k-mesh, spin-polarised): 27 to 53 s each on 4 vCPUs (Intel Xeon).", "PBEsol+U single point (10 atoms, 3×3×3 k-mesh, spin-polarised): 26 s on 16 vCPUs (Intel Xeon).", "PBEsol+U search for the lowest filling of the orbitals (10 atoms, 3×3×3 k-mesh, spin-polarised, light settings): 4.2 min on 4 vCPUs (Intel Xeon).", "Together these used 2.6 vCPU-hours."]}}